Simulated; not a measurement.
{"material": "amorphous Hf₅₆Sc₃₃Si₁₁ oxynitride with 50% N", "nominal_atomic_percent": {"Hf": 22.69, "N": 29.74, "O": 29.74, "Sc": 13.37, "Si": 4.46}, "how_its_cells_were_made": "The learned potential PET-MAD-S 1.6 cooled 6 melts of about 100 atoms (starting temperature 4400 to 4500 K) at 96 to 290 K/ps, with its pressure corrected to DFT's, to 45% of their starting temperature, and then to 300 K in a few ps. VASP, in r²SCAN+rVV10 without spin, then relaxed each glass's atoms and volume at 0 K. Springs kept the hot anions from pairing. So fast a quench leaves more disorder than a real glass has, and the composition may really crystallise or unmix.", "cell": "Number 4 of 6. One cell's values scatter about the glass's.", "atoms_in_the_cell": {"Hf": 24, "N": 31, "O": 31, "Sc": 13, "Si": 5}, "structure": {"method": "A learned potential's quench, last relaxed in r²SCAN+rVV10 by our DFT code.", "cubic_cell_side_angstrom": 10.894, "positions_angstrom": {"Hf": [[6.23, 7.9, 8.35], [8.68, 6.9, 5.56], [6.16, 10.57, 1.66], [3.14, 8.98, 6.26], [8.58, 6.35, 0.1], [0.17, 9.44, 4.72], [0.65, 7.79, 7.32], [5.64, 7.6, 5.1], [3.3, 6.26, 8.24], [0.74, 6.77, 10.33], [3.25, 10.81, 3.86], [0.66, 8.95, 1.63], [5.41, 5.08, 10.28], [6.25, 5.33, 2.68], [0.78, 6.25, 3.98], [10.35, 3.59, 1.11], [6.77, 0.22, 9.15], [9.09, 8.89, 8.63], [7.71, 10.13, 5.7], [9.48, 0.99, 3.67], [6.26, 4.5, 6.59], [6.58, 2.13, 3.84], [4.25, 2.18, 1.63], [3.52, 7.79, 2.79]], "N": [[4.9, 4.32, 8.34], [10.08, 9.96, 2.82], [4.77, 6.33, 3.85], [4.25, 8.98, 4.47], [1.43, 3.43, 0.72], [6.26, 1.28, 0.19], [7.25, 9.66, 7.62], [6.85, 6.47, 6.61], [4.82, 6.95, 9.55], [7.68, 0.6, 2.89], [1.98, 9.3, 3.13], [10.2, 5.02, 10.43], [4.45, 2.79, 6.01], [7.31, 4.25, 10.51], [5.37, 1.19, 8.11], [10.14, 5.29, 5.45], [3.12, 5.05, 6.55], [7.49, 6.62, 1.72], [7.47, 8.42, 4.51], [3.56, 0.17, 6.09], [10.85, 8.17, 9.19], [8.69, 2.82, 4.48], [9.49, 0.16, 5.51], [9.69, 8.37, 6.59], [2.49, 2.71, 8.17], [1.63, 7.55, 5.35], [5.02, 0.83, 3.01], [8.96, 10.65, 9.78], [7.93, 7.35, 9.35], [1.92, 6.48, 2.29], [6.34, 3.27, 2.07]], "O": [[8.0, 5.51, 4.04], [10.75, 0.88, 7.84], [2.44, 5.5, 10.08], [1.09, 5.91, 8.11], [1.34, 0.56, 4.57], [2.59, 8.17, 8.19], [6.31, 0.81, 5.59], [6.0, 4.1, 4.56], [3.52, 3.67, 2.79], [3.32, 1.01, 0.06], [4.75, 5.79, 1.23], [10.76, 2.0, 10.19], [0.51, 2.56, 5.71], [2.52, 1.35, 2.48], [1.7, 4.45, 4.45], [8.71, 2.29, 0.84], [10.17, 7.48, 0.93], [10.83, 1.9, 2.38], [2.09, 8.21, 0.23], [0.34, 10.52, 0.51], [5.58, 9.57, 9.72], [4.64, 9.01, 1.51], [10.13, 7.61, 3.89], [7.95, 3.8, 7.09], [1.22, 9.78, 6.58], [4.27, 3.53, 0.03], [4.63, 7.76, 6.91], [7.78, 9.48, 1.18], [10.52, 3.65, 7.93], [10.2, 4.59, 2.87], [8.53, 1.93, 8.61]], "Sc": [[1.53, 0.97, 6.66], [4.12, 2.08, 9.46], [9.52, 2.28, 6.54], [1.37, 2.55, 3.7], [1.08, 3.78, 9.46], [3.81, 4.54, 4.6], [8.53, 8.23, 2.63], [4.0, 8.6, 10.49], [1.43, 1.28, 0.72], [2.83, 4.92, 1.24], [8.79, 3.95, 8.92], [0.91, 4.45, 6.46], [9.19, 0.03, 0.97]], "Si": [[7.15, 2.78, 0.63], [9.22, 4.43, 4.24], [3.66, 3.61, 7.29], [4.9, 1.18, 6.48], [9.85, 1.07, 9.16]]}}, "density": {"method": "The volume that VASP's r²SCAN+rVV10 gave after the learned potential's quench.", "known_error": "It was 4% from the measured density (root mean square) in 45 oxide glasses and dense films.", "g_per_cm3": 7.63}, "thermal_conductivity": {"method": "Calculated by the harmonic theory of Allen and Feldman, in r²SCAN+rVV10 without spin, by our plane-wave PAW DFT code. That relaxed the cell's atoms again at its volume, to 0.003 eV/Å, and found its force constants by perturbation theory, at 500 eV and Γ. They were interpolated to 4×4×4 wavevectors, with the long-ranged forces of the Born charges. A mode's diffusivity sums its couplings to the others by the heat flux, and we gave that sum's delta function a Gaussian's standard deviation of 1.2 meV, which is four spacings of the lower half of the modes. The modes have Bose–Einstein statistics, and the structure is frozen at every temperature. Anharmonicity, the long free paths of sound waves, any electrons' heat and a film's interfaces are left out.", "known_error": "It usually reads low, and it failed its check on films. For about 55 bulk oxide glasses at room temperature, it gave a median 0.8 of the measured value, and 0.65 to 1.1 for eight in ten. About a quarter of those were measured as diffusivities, which we multiplied by our own heat capacities. For 19 oxide and nitride films the median was 0.8 too, but that range was 0.5 to 1.6, and it predicted the changes between one laboratory's films no better than assuming none. In–Zn and In–Ga–Zn oxides read 0.45 to 0.75, and no oxide of Hf or Zr could be checked. Other temperatures are nearly unchecked, and the cold values can be much lower still, as Si₃N₄'s was at 100 K.", "at_300_k_w_per_m_k": 0.816, "along_x_y_and_z_at_300_k_w_per_m_k": [0.83, 0.79, 0.828], "by_temperature_w_per_m_k": {"100 K": 0.384, "150 K": 0.541, "200 K": 0.662, "250 K": 0.751, "300 K": 0.816, "400 K": 0.899, "500 K": 0.945, "600 K": 0.973}}, "dielectric_response": {"method": "Perturbation theory in r²SCAN+rVV10 by our DFT code, on a shifted 2×2×2 mesh, with the ions' part from the harmonic modes at Γ. One soft mode can dominate that part in a cell.", "known_error": "These weren't themselves checked against measurements. In 356 oxide cells both constants were a median 2% above those of a method in VASP, whose static constant erred by about 25% against measured oxides. That one was 1.6 to 1.8 times too high for five of nine films with much La or Zr, and only 0.4 to 0.6 of the four highest measured constants, those of Nb₂O₅, SrTa₂O₆, LaLuO₃ and a bismuth borate.", "electronic_dielectric_constant": 5.74, "static_dielectric_constant": 22.9, "mean_born_charges_e": {"Hf": 4.7, "N": -3.19, "O": -2.63, "Sc": 3.89, "Si": 3.41}}, "notes_on_the_results": {"remarks": ["1 of the 6 melts showed Bragg peaks at first, and ended amorphous only when cooled again, faster."]}, "run_times": ["r²SCAN+rVV10 relaxation, perturbation theory with a field and Allen–Feldman sums in our DFT code (104 atoms): 815 s on 16 vCPUs (AMD EPYC)."]}